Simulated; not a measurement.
{"formula": "Y6NiSb2", "space_group": "P-62m", "property": "Bader charges", "method": {"name": "r²SCAN+rVV10, with Bader's analysis of the density", "program": "our DFT code", "known_error": "In our tests on over 100 crystals, our DFT code's and VASP's mean charges of an element differed by 0.01 e in the median, and by about 0.3 e at most, in perchlorates, where our DFT code's match a calculation with all the electrons."}, "notes": ["Sites are numbered by element in the order of the structure's list, and are given only where an element's atoms differ by 0.05 e or more.", "A Bader charge is not an oxidation state: in a salt it's usually smaller, and in an alloy it also counts how the atoms share the space.", "Our own script averages the atoms' charges, and gives any maximum of the density on a bond between two like atoms of a non-metal or metalloid to those atoms.", "Electrons between the atoms, as in an electride, count as an atom's unless the density has a maximum there.", "The values leave out spin–orbit coupling.", "The remaining notes are on the crystal's structure and ground state.", "r²SCAN+rVV10 can give a metal moments that are too large, or that the real one lacks, and can choose the wrong order."], "values": {"mean_charges_e": {"Y": 1.22, "Ni": -2.92, "Sb": -2.2}, "charges_of_unlike_sites_e": {"Y1": 1.27, "Y2": 1.17}, "mean_basin_volumes_Å3": {"Y": 20.4, "Ni": 35.1, "Sb": 41.9}}, "structure": {"cell": {"a": 8.273, "c": 4.066}, "sites": [["Y", "3f", 0.4058, 0, 0], ["Y", "3g", 0.7622, 0, 0.5], ["Ni", "1a", 0, 0, 0], ["Sb", "2d", "1/3", "2/3", 0.5]], "relaxed_in": "r²SCAN+rVV10", "starting_structure": "a calculated one from the Alexandria database"}, "ground_state": {"method": "r²SCAN+rVV10", "program": "our DFT code", "energy_above_hull_meV_per_atom": 9, "magnetic_order": "ferromagnetic"}, "run_times": {"this_property": ["Our DFT code, r²SCAN+rVV10 single point with Bader charges (9 atoms, 432 k-points, spin-polarised): 52 s on 16 vCPUs (AMD EPYC)."]}}